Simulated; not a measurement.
{"formula": "CdSc2Se4", "space_group": "Fd-3m", "property": "large polarons", "method": {"name": "r²SCAN+rVV10, by Fröhlich's model and Feynman's solution of it, from the band masses, the Born charges and the vibrations at Γ, with the response to a field in r²SCAN", "program": "dft", "known_error": "In our tests on six simple semiconductors and halides, the electrons' coupling lay within 20% of the value that follows from measurements in five (listed by Devreese, arXiv:cond-mat/0004497) and was half of it in CuCl (whose measured phonon we took from memory), and holes, edges of d or f bands and compounds of Pb, Bi or Po weren't tested."}, "notes": ["Spin–orbit coupling is left out. Where an edge is made of the levels of Se, other than s levels, it can change that carrier's mass severalfold, and the other values change with the mass.", "Masses are in electron masses, at the polar phonons' energy from each band edge, and α is the Fröhlich coupling. The model leaves out short-range forces, which can trap a carrier whatever its α."], "caution": "Some of these results are doubtful; see the notes after them.", "values": {"electron_frohlich_coupling": 0.676, "electron_polaron_binding_meV": 22, "electron_polaron_mass_m_e": 0.26, "hole_frohlich_coupling": 1.14, "hole_polaron_binding_meV": 37, "hole_polaron_mass_m_e": 0.92, "mean_longitudinal_polar_phonon_meV": 32}, "structure": {"origin_choice": 2, "cell": {"a": 11.229}, "sites": [["Cd", "8a", 0.125, 0.125, 0.125], ["Sc", "16d", 0.5, 0.5, 0.5], ["Se", "32e", 0.2596, 0.2596, 0.2596]], "relaxed_in": "r²SCAN+rVV10", "starting_structure": "a calculated one from the Materials Project"}, "ground_state": {"method": "r²SCAN+rVV10", "program": "dft", "energy_above_hull_meV_per_atom": 0, "magnetic_order": "none"}, "notes_on_the_results": {"notes": ["ε∞ is 7.61 and ε₀ is 15.5, and 1/ε∞ − 1/ε₀, as a mean over directions, is 0.0669. The longitudinal polar modes that screen most lie between 31 and 37 meV.", "Electrons, at Γ: the conductivity mass is 0.23, and α uses ⟨√m⟩² = 0.23. Summed over the polar modes, α is 0.68, and with a mean phonon of 32 meV the length √(ħ/2mω) is 22.9 Å. The polaron is bound by 21.6 meV, and its mass is 0.26.", "Holes, at Γ: the conductivity mass is 0.74, and α uses ⟨√m⟩² = 0.65, over 3 bands. Summed over the polar modes, α is 1.14, and with a mean phonon of 32 meV the length √(ħ/2mω) is 13.6 Å. The polaron is bound by 36.5 meV, and its mass is 0.92. By direction and band, the masses run from about 0.15 to 2.0 or more, so one mass stands for them only roughly.", "With so narrow a calculated gap, ε∞ and a light band's mass can be far off, and the polarons' values with them.", "The remaining notes are on the crystal's structure and ground state.", "At its size, the gap in r²SCAN+rVV10 is typically 20 to 40% too narrow, by our tests, and can be under half the real one."]}, "run_times": {"this_property": ["r²SCAN+rVV10 finite-difference Γ-point phonons with their ground state (14 atoms, 4×4×4 k-mesh): 35 s on 16 vCPUs (AMD EPYC).", "r²SCAN DFPT permittivity and Born charges with their ground state (14 atoms, 4×4×4 k-mesh, 6×6×6 k-mesh for the density and further k-points of its own for the field's response): 36 s on 16 vCPUs (AMD EPYC).", "r²SCAN+rVV10 single point with band energies (14 atoms, 4×4×4 k-mesh, bands at 49 k-points): 13 s on 16 vCPUs (AMD EPYC).", "Together these used 22 vCPU-minutes."]}}